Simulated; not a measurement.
{"conductor": "Nb3Al (A15)", "space_group": "Pm-3n (223)", "shape": "a free-standing (110) film with both faces ending in Nb that, as cut, lies 0.92 Å above the next layer, of Al", "atoms_in_the_bare_cut's_repeat": "Al4Nb10", "nominal_thickness_nm_at_r²SCAN's_lattice": 0.64, "series": ["The (110) films of Nb3Al (A15) with both faces ending in Nb that, as cut, lies 0.92 Å above the next layer, of Al", "Conductors' bare films of about 0.7 nm in thickness"], "about": "The ballistic conductance counts the channels that are open along the current, with the atoms at rest. It's the most that this perfect periodic structure could pass, with ideal contacts, and isn't a resistivity: a real line conducts far less once it's longer than a mean free path, and roughness can scatter its surface's states most.", "method": "Plane-wave PAW DFT in VASP, in r²SCAN, PBEsol, RPBE and PBEsol+SOC, at 450 eV, with the datasets Al and Nb_pv, about 15 Å of vacuum and no dipole correction. The structure is r²SCAN's, and in PBEsol and RPBE it's scaled evenly to that method's own bulk volume, without being relaxed again. PBEsol+SOC adds spin–orbit coupling to PBEsol's converged potential, without further self-consistency. The self-consistent run, which gives the work function, has a Gaussian smearing of 0.06 eV, and k-points that span 60 Å or more. In its fixed potential we took the bands and their slopes at 63 k-points in r²SCAN. Our own script then continued each level linearly across its cell of that mesh, found the chemical potential at 300 K, and averaged the number of open channels over the electrons' energies. The bulk's values are calculated likewise, along the same direction. The nominal thickness is that of a layer that holds the conductor's atoms at the bulk's mean volume for an atom. The excess energy is at 0 K, over as much of the bulk crystal as its atoms make, with the rest as Al metal. That is a lower bound, as the conductor may form a richer compound before it can stand beside that element. 1 fΩ m² is 10⁻¹⁵ Ω m², and one quantum is 77.5 µS.", "structure_found_by": "It's a flat cut through the crystal. It keeps r²SCAN's bulk lattice along its plane, in the shortest repeat. PBEsol relaxed all its atoms, both as cut and from a shaken start with no symmetry. The shaken one ended no lower, to within 6 meV, so r²SCAN then relaxed the other. Longer repeats and other packings weren't searched, so it needn't be the lowest form, and a real film might reconstruct or break up. r²SCAN's relaxation has 0.1 eV of smearing, and k-points that span 40 Å or more. With those it also tried a start with parallel moments and one with mixed signs. No moment of 0.1 μB stayed that lowers the cell by 3 meV, so the final runs start with no spin.", "tests": "Our sums gave free electrons' exact conductance within 1% in one, two and three dimensions, but they can miscount at a node or a small gap, usually upwards, unless the mesh there is very fine. Several metals' bulk conductances are within about 1% of those that a second code, our DFT code, gave by another method, and CoSi's and CuAl2's within 3%. A finer mesh moved most tested bulks' by at most about 1%. In seven films, of Cu, Ru, Mo, NiAl, MoP, CoSi and NbAs, a cutoff of 600 eV, 5 Å more vacuum, denser k-points or a finer mesh for the bands moved r²SCAN's conductance by at most 1.1%, its excess energy by 0.4% and its work function by 0.03 eV (0.7%). ", "lab_check": "The conductance hasn't been checked against measurements. The work functions missed our check, on 24 clean faces of ten elements, in films of 1.5 nm or more, against Derry, Kern and Worth's recommended values (as arXiv:1902.07811 quotes them). On average r²SCAN's were 0.28 eV (5.9%) off, PBEsol's 0.20 eV (4.2%) and RPBE's 0.41 eV (8.7%), mostly too low, where our mark was 5%. Their changes between faces were 38 to 43% off, against a mark of 35%, though about 89% had the right sign.", "results": {"r²SCAN": {"ballistic_conductance_along": {"[001]": {"in_quanta_of_2e2_over_h_per_nm_of_width": 3.8, "per_area_of_the_cross_section_per_fOhm_m2": 0.457, "the_bulk's_per_fOhm_m2": 0.964, "over_the_bulk's": 0.474, "quanta_with_the_chemical_potential_shifted_by_eV": {"-0.2": 5.48, "-0.1": 4.54, "+0.1": 3.79, "+0.2": 3.6}}, "[1-10]": {"in_quanta_of_2e2_over_h_per_nm_of_width": 4.05, "per_area_of_the_cross_section_per_fOhm_m2": 0.488, "the_bulk's_per_fOhm_m2": 1.0, "over_the_bulk's": 0.487, "quanta_with_the_chemical_potential_shifted_by_eV": {"-0.2": 5.28, "-0.1": 4.67, "+0.1": 3.29, "+0.2": 3.54}}}, "density_of_states_at_the_chemical_potential_per_eV_and_atom_of_the_conductor": 0.795, "the_bulk's_density_of_states": 1.75, "work_function_eV": 3.47, "excess_energy_eV_per_atom": 0.699, "excess_energy_per_nominal_surface_J_m2": 2.05}, "PBEsol": {"lengths_scaled_by": 0.9917, "ballistic_conductance_along": {"[001]": {"in_quanta_of_2e2_over_h_per_nm_of_width": 3.89, "per_area_of_the_cross_section_per_fOhm_m2": 0.472, "the_bulk's_per_fOhm_m2": 0.967, "over_the_bulk's": 0.488, "quanta_with_the_chemical_potential_shifted_by_eV": {"-0.2": 6.92, "-0.1": 4.84, "+0.1": 3.89, "+0.2": 4.36}}, "[1-10]": {"in_quanta_of_2e2_over_h_per_nm_of_width": 4.07, "per_area_of_the_cross_section_per_fOhm_m2": 0.494, "the_bulk's_per_fOhm_m2": 0.994, "over_the_bulk's": 0.497, "quanta_with_the_chemical_potential_shifted_by_eV": {"-0.2": 5.81, "-0.1": 4.73, "+0.1": 3.39, "+0.2": 3.83}}}, "density_of_states_at_the_chemical_potential_per_eV_and_atom_of_the_conductor": 0.893, "the_bulk's_density_of_states": 1.7, "work_function_eV": 3.61, "excess_energy_eV_per_atom": 0.723, "excess_energy_per_nominal_surface_J_m2": 2.15}, "RPBE": {"lengths_scaled_by": 1.0073, "ballistic_conductance_along": {"[001]": {"in_quanta_of_2e2_over_h_per_nm_of_width": 3.98, "per_area_of_the_cross_section_per_fOhm_m2": 0.476, "the_bulk's_per_fOhm_m2": 0.961, "over_the_bulk's": 0.495, "quanta_with_the_chemical_potential_shifted_by_eV": {"-0.2": 6.43, "-0.1": 5.0, "+0.1": 3.9, "+0.2": 4.05}}, "[1-10]": {"in_quanta_of_2e2_over_h_per_nm_of_width": 3.94, "per_area_of_the_cross_section_per_fOhm_m2": 0.471, "the_bulk's_per_fOhm_m2": 0.989, "over_the_bulk's": 0.476, "quanta_with_the_chemical_potential_shifted_by_eV": {"-0.2": 5.7, "-0.1": 4.81, "+0.1": 3.19, "+0.2": 3.74}}}, "density_of_states_at_the_chemical_potential_per_eV_and_atom_of_the_conductor": 0.913, "the_bulk's_density_of_states": 1.91, "work_function_eV": 3.38, "excess_energy_eV_per_atom": 0.613, "excess_energy_per_nominal_surface_J_m2": 1.77}, "PBEsol+SOC": {"lengths_scaled_by": 0.9917, "ballistic_conductance_along": {"[001]": {"in_quanta_of_2e2_over_h_per_nm_of_width": 3.63, "per_area_of_the_cross_section_per_fOhm_m2": 0.44, "the_bulk's_per_fOhm_m2": 0.904, "over_the_bulk's": 0.486, "quanta_with_the_chemical_potential_shifted_by_eV": {"-0.2": 6.6, "-0.1": 4.59, "+0.1": 3.68, "+0.2": 4.18}}, "[1-10]": {"in_quanta_of_2e2_over_h_per_nm_of_width": 3.88, "per_area_of_the_cross_section_per_fOhm_m2": 0.471, "the_bulk's_per_fOhm_m2": 0.935, "over_the_bulk's": 0.504, "quanta_with_the_chemical_potential_shifted_by_eV": {"-0.2": 5.58, "-0.1": 4.34, "+0.1": 3.28, "+0.2": 3.74}}}, "density_of_states_at_the_chemical_potential_per_eV_and_atom_of_the_conductor": 0.888, "the_bulk's_density_of_states": 1.67}}, "agreement_on_the_conductance_per_area": {"[001]": {"range_across_methods_as_percent_of_their_mean": 8, "it_is": "below the bulk's in every method"}, "[1-10]": {"range_across_methods_as_percent_of_their_mean": 5, "it_is": "below the bulk's in every method"}}, "inside_the_film": {"about": "In r²SCAN. The shares of the conductance along [001] weigh each state by its projections on the atoms' spheres, which favour d orbitals.", "layers": 7, "spacings_of_the_top_layers_in_the_bulk_and_here_A": [[0.92, 0.829], [0.92, 0.89], [0.92, 0.892]], "percent_of_the_conductance_by_layer_from_the_top": [["Nb2", 27.3], ["Al2", 1.3], ["Nb2", 16.4], ["Nb2", 9.8], ["Nb2", 16.4], ["Al2", 1.3], ["Nb2", 27.3]]}, "structure_in_r²SCAN": {"repeat_A": [[5.2049, 0.0, 0.0], [0.0, 7.3608, 0.0]], "currents'_directions": {"[001]": [1.0, 0.0, 0.0], "[1-10]": [0.0, 1.0, 0.0]}, "atoms_A": [["Nb", 5.205, 1.048, 7.638], ["Nb", 2.602, 2.633, 7.638], ["Al", 2.602, 7.37, 8.468], ["Al", 5.205, 3.672, 8.468], ["Nb", 5.205, 6.508, 9.358], ["Nb", 2.602, 4.533, 9.358], ["Nb", 3.904, 1.84, 10.25], ["Nb", 6.506, 1.84, 10.25], ["Nb", 5.205, 4.533, 11.142], ["Nb", 2.602, 6.508, 11.142], ["Al", 2.602, 3.672, 12.032], ["Al", 5.205, 7.37, 12.032], ["Nb", 5.205, 2.633, 12.862], ["Nb", 2.602, 1.048, 12.862]]}, "run_times": ["r²SCAN relaxation of a bulk crystal, in VASP, 4 runs (1 to 8 atoms): 12 to 96 s each on 16 vCPUs (AMD EPYC).", "r²SCAN bands of a bulk crystal, in VASP (8 atoms): 322 s on 32 vCPUs (AMD EPYC).", "PBEsol relaxation of a bulk crystal, in VASP, 4 runs (1 to 8 atoms): 6 to 52 s each on 16 vCPUs (AMD EPYC).", "PBEsol bands of a bulk crystal, in VASP (8 atoms): 122 s on 32 vCPUs (Intel Xeon).", "RPBE relaxation of a bulk crystal, in VASP, 4 runs (1 to 8 atoms): 6 to 53 s each on 16 vCPUs (AMD EPYC).", "RPBE bands of a bulk crystal, in VASP (8 atoms): 113 s on 32 vCPUs (AMD EPYC).", "PBEsol bands with spin–orbit coupling of a bulk crystal, in VASP (8 atoms): 656 s on 32 vCPUs (AMD EPYC).", "PBEsol relaxation of a film, in VASP, 2 runs (14 atoms): 703 to 803 s each on 16 vCPUs (AMD EPYC).", "r²SCAN relaxation of a film, in VASP (14 atoms): 868 s on 16 vCPUs (AMD EPYC).", "r²SCAN single point of a film, in VASP, 2 runs (14 atoms): 1,618 to 1,907 s each on 16 vCPUs (AMD EPYC).", "r²SCAN bands of a film, in VASP (14 atoms): 3,038 s on 16 vCPUs (AMD EPYC).", "r²SCAN single point of a bulk crystal, in VASP, 2 runs (1 to 8 atoms): 20 to 406 s each on 16 vCPUs (AMD EPYC).", "PBEsol bands of a film, in VASP (14 atoms): 948 s on 16 vCPUs (Intel Xeon).", "PBEsol single point of a bulk crystal, in VASP, 2 runs (1 to 8 atoms): 5 to 280 s each on 16 vCPUs (AMD EPYC, Intel Xeon).", "RPBE bands of a film, in VASP (14 atoms): 1,059 s on 16 vCPUs (Intel Xeon).", "RPBE single point of a bulk crystal, in VASP, 2 runs (1 to 8 atoms): 37 to 174 s each on 16 vCPUs (AMD EPYC, Intel Xeon).", "PBEsol bands with spin–orbit coupling of a film, in VASP (14 atoms): 4,276 s on 16 vCPUs (AMD EPYC)."]}